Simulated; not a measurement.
{"formula": "Y6TeO12", "space_group": "R-3", "property": "point defect", "of": {"defect": "Y on Te's site"}, "method": {"name": "r²SCAN supercell at one k-point, searched from several starting structures in PBEsol, corrected for its size, and set against HSE06's band edges", "program": "VASP 6.6.1, with our DFT code for the band edges and the permittivity, and pydefect 0.10.1 for the correction", "known_error": "This sort of defect wasn't checked systematically, but donors' levels deeper than 0.1 eV were 0.4 eV from measured ones on average, and anion vacancies' 0.6 eV; formation energies were 0.5 eV off for Schottky and Frenkel pairs, nearly all in halides, and a like calculation of neutral oxygen vacancies was 0.8 eV off."}, "notes": ["Charges from +1 to −3 were calculated, in a supercell of 76 atoms whose images lie 9.8 Å apart. There, at one mean-value k-point, away from Γ, VASP relaxed 14 defect structures with PBEsol, and then, with r²SCAN, the best at each charge that the defect held. A relaxation stops, often at its first step in the second functional, once it is predicted to gain under 4 meV more in the first or 8 meV in the second, and that gain is counted. One that runs out of steps may have up to 50 meV left. The size correction (after Kumagai and Oba) uses a static permittivity of 13.5 to 14.3 by axis.", "This Y has no valence electron left to give once the defect's charge is −3, so at −1 the further holes are on the host's atoms. Only the nearest neighbours are listed, so longer bonds may be left out.", "The remaining notes are on the crystal's structure and ground state.", "The gap in r²SCAN is typically 20 to 30% too narrow, by our tests."], "caution": "Some of these results are doubtful; see the notes after them.", "values": {"stable_charges": null, "transition_levels": null, "formation_energy_with_fermi_level_at_valence_band_top_eV": null, "formation_energy_with_fermi_level_in_mid_gap_eV": null}, "structure": {"cell": {"a": 9.784, "c": 9.333}, "sites": [["Y", "18f", 0.0415, 0.2532, 0.6441], ["Te", "3a", 0, 0, 0], ["O", "18f", 0.0318, 0.2241, 0.4011], ["O", "18f", 0.0408, 0.185, 0.8888]], "relaxed_in": "r²SCAN", "starting_structure": "a calculated one from the Materials Project"}, "ground_state": {"method": "r²SCAN", "program": "our DFT code", "energy_above_hull_meV_per_atom": 0, "magnetic_order": "none"}, "notes_on_the_results": {"notes": ["The band edges are HSE06's, by our DFT code, 4.7 eV apart. Aligned by the mean electrostatic potential, HSE06's valence-band top lies 0.77 eV below r²SCAN's, and its conduction-band bottom 0.33 eV above r²SCAN's, whose gap is 3.64 eV with the supercell's settings. These values leave out spin–orbit coupling, which hardly changes the ground state's gap. Unless it is said below, a deep level stays put while those edges move, so its depth changes by that edge's shift.", "The defect's levels aren't settled, since at a charge of −1 a run didn't finish or didn't settle.", "The study goes on without counting those runs of the defect, so none of the numbers below is settled. As the Fermi level rises through the gap, the defect's charge goes from 0 to −1, then −2, then −3. (0/−1) isn't settled: at a charge of 0, its hole might trap itself in so polar a crystal, and no distortion that would trap it was calculated. (−1/−2) isn't settled: it comes out 0.67 eV above the valence-band top and 4.08 eV below the conduction-band bottom, but would move towards the trapped hole's level by as much as that one is too deep. The crossing (−1/−3) doesn't depend on that, and lies 1.11 eV above the valence-band top. (−2/−3) lies 1.55 eV above the valence-band top and 3.19 eV below the conduction-band bottom: its hole traps itself on a pair of O that were 2.75 Å apart. That comes from the closed shell's own orbital, counted from the band edge, which avoids the self-interaction that spreads such a carrier. This level moves with that edge, so HSE06's shift is no part of its depth. It isn't known whether the defect can turn positive.", "At a charge of −3, it has 6 O at 2.24 Å, where Te had 6 O at 1.95 Å. At a charge of −1, it has 6 O at 2.11 to 2.26 Å, where Te had 6 O at 1.95 Å, and lies 0.3 Å off the site, and two O have formed a bond of 1.52 Å. At a charge of −2 the defect has the trapped hole. It is shared by two O, which close from 2.75 to 2.49 Å and hold 36% and 35% of its orbital.", "Formation energy, not settled: 1.37 eV with the Fermi level in mid-gap (6.12 eV or less at the valence-band top and −5.75 eV at the conduction-band bottom), under the conditions of growth that favour the defect most, with chemical potentials, counted from the elements at 0 K, of −8.03 eV for Y and −3.25 eV for Te, in equilibrium with O₂ gas at 1000 K and 1 bar and solid Y₂O₃ from the Materials Project. Under the conditions that favour it least, it costs 2.43 eV more. Where the energy is below zero, the defect would form until it had moved the Fermi level.", "At a charge of −2 the defect can capture an electron from the conduction-band bottom, which frees 3.19 eV. Its luminescence isn't settled, since its levels aren't, so these numbers are only for information. The atoms then move, by 2.6 amu^½ Å in mass-weighted distance, and give 1.24 eV to phonons, so the emission peaks at 1.95 eV. Of that relaxation, 0.42 eV is the correction for the cell's size, mostly for the ions' polarisation beyond it. The motion and its forces are only those within the cell. By the forces that set off that motion, the phonons' mean energy is 52 meV, and so the Huang–Rhys factor is 24. That makes the band 0.60 eV wide at half its height in the cold, and 0.69 eV at 300 K. The two states' parabolas cross 0.76 eV up, which is the classical barrier to capture without light. Any error in HSE06's gap passes into these energies.", "At a charge of −1 at least one starting structure didn't settle, or rearranged the whole cell, and is left out.", "These further numbers aren't settled. With a calculated band mass of 2.2 free-electron masses, a hydrogen-like model would bind the hole at a charge of 0 by roughly 0.15 eV."]}, "run_times": {"this_property": ["Our DFT code, r²SCAN single point (19 atoms, 54 k-points): 10 s on 4 vCPUs (AMD EPYC).", "Our DFT code, HSE06 single point with band energies (19 atoms, 3×3×3 k-mesh, bands at 1 k-point): 40 s on 16 vCPUs (AMD EPYC).", "Our DFT code, r²SCAN single point with band energies (19 atoms, 100 k-points, bands at 4 k-points): 16 s on 4 vCPUs (AMD EPYC).", "Our DFT code, r²SCAN DFPT Γ-point phonons, permittivity and Born charges with their ground state (19 atoms, 54 k-points, further k-points of its own for the field's response): 41 s on 16 vCPUs (AMD EPYC).", "pydefect, finite-size charge corrections, 20 runs: 2 to 6 s each on 4 vCPUs (AMD EPYC), summing to 61 s.", "Its runs, timed or not, include those on the perfect crystal, and any on an element, but not those behind its hull of competing phases."]}}